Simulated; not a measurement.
{"formula": "Rb2K2SI2", "space_group": "I4/mmm", "property": "spin–orbit splittings at the band edges", "method": {"name": "r²SCAN with spin–orbit coupling", "program": "dft", "known_error": "In our tests on 11 semiconductors with no atom heavier than tellurium, r²SCAN's split-off energies were typically 5% under the measured ones (in Carrier and Wei, arXiv:cond-mat/0403409), while its gaps are usually too narrow, and its spin splittings have had only one test against measurement (Sakano et al., arXiv:1205.3005)."}, "notes": ["The bands, and so the gap, were made self-consistent with spin–orbit coupling, with no atom moved.", "The crystal has an inversion, which with time reversal keeps every level twofold, so no band's spins are split.", "The remaining notes are on the crystal's structure and ground state.", "The gap in r²SCAN+rVV10 is typically 20 to 30% too narrow, by our tests."], "structure": {"cell": {"a": 5.845, "c": 18.676}, "sites": [["Rb", "4e", 0, 0, 0.1668], ["K", "4c", 0, 0.5, 0], ["S", "2a", 0, 0, 0], ["I", "4e", 0, 0, 0.3623]], "relaxed_in": "r²SCAN+rVV10", "starting_structure": "a calculated one from the Alexandria database"}, "values": {"r²SCAN_gap_without_the_coupling_eV": 1.91, "r²SCAN_gap_with_the_coupling_eV": 1.88, "valence_top_at": "Γ", "conduction_bottom_at": "Γ", "valence_spin_splitting_meV": 0, "valence_spin_splitting_coefficient_α_eV_Å": 0, "conduction_spin_splitting_meV": 0, "conduction_spin_splitting_coefficient_α_eV_Å": 0}, "ground_state": {"method": "r²SCAN+rVV10", "program": "dft", "energy_above_hull_meV_per_atom": 78, "magnetic_order": "none"}, "notes_on_the_results": {"notes": ["Without the coupling, neither edge is a threefold level that lies clear of the other bands, so no split-off energy is given."]}, "run_times": {"this_property": ["r²SCAN single point, 2 runs (7 atoms): 7 s (32 k-points) and 15 s (147 k-points) on 4 vCPUs (Intel Xeon).", "r²SCAN single point with band energies, 6 runs (7 atoms, 32 k-points): from 11 s (bands at 4 k-points) to 18 s (bands at 39 k-points) on 4 vCPUs (Intel Xeon), summing to 74 s.", "r²SCAN+SOC single point with band energies (7 atoms, 32 k-points, with a search for the band edges over many further k-points): 6 s on 16 vCPUs (AMD EPYC).", "Together these used 8.0 vCPU-minutes."]}}